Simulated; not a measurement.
{"formula": "NpF5", "space_group": "I4/m", "property": "band gap", "method": {"name": "HSE06, without phonons or spin–orbit coupling", "program": "dft", "known_error": "We have no test on such magnets, and in our tests on four magnetic dioxides of actinides HSE06 missed the measured gap by 0.3 eV on average."}, "notes": ["Whether the gap is direct is judged in the zone of the magnetic cell, which is twice as large as the crystal's primitive cell and folds its bands.", "HSE06 with spin–orbit coupling isn't set up here for magnets.", "Spin–orbit coupling, which is left out, splits a partly filled f shell, and may change this gap markedly.", "The remaining notes are on the crystal's structure and ground state.", "A partly filled 5f shell has several states in r²SCAN, and a calculation can end in one that is up to 0.1 eV per atom above the lowest, with another gap and another ranking of the magnetic orders.", "The ground state's moments on neptunium are the spins alone, without the orbital moments that spin–orbit coupling brings. The real moments on neptunium, and their order, may be quite different, or they may vanish.", "r²SCAN puts the filled 5f levels of neptunium too high and the empty ones too low, so the real gap may be much wider than r²SCAN's, as it was by 1.5 to 2 eV in our tests of three dioxides.", "r²SCAN+rVV10 can choose the wrong magnetic order, or give one to a crystal that really has none."], "caution": "The crystal's structure or ground state is in some doubt; see the notes after the results.", "values": {"band_gap_eV": 3.76, "gap_type": "direct", "least_direct_gap_eV": 3.76, "band_gap_with_spin_orbit_eV": null}, "structure": {"cell": {"a": 6.332, "c": 4.464}, "sites": [["Np", "2a", 0, 0, 0], ["F", "2b", 0, 0, 0.5], ["F", "8h", 0.1107, 0.2969, 0]], "relaxed_in": "r²SCAN+rVV10", "starting_structure": "a calculated one from the Alexandria database"}, "ground_state": {"method": "r²SCAN+rVV10", "program": "dft", "energy_above_hull_meV_per_atom": 22, "band_gap_eV": 1.47, "magnetic_order": "antiferromagnetic"}, "notes_on_the_results": {"notes": ["The remaining notes are on the crystal's structure and ground state.", "Learned potentials relaxed some other structures of this formula and put them higher, and DFT didn't calculate them, so one may still be lower.", "In its magnetic order, a distortion strains the crystal by up to 1.3% and shifts atoms by up to 0.02 Å, which is averaged out in the structure that is given."]}, "run_times": {"this_property": ["HSE06 single point with band energies, 2 runs (12 atoms, 50 k-points, bands at 6 k-points, spin-polarised): 2.3 to 5.0 min each on 16 vCPUs.", "PBEsol+U single point, 2 runs (12 atoms, 18 k-points, spin-polarised): 16 to 18 s each on 4 vCPUs (Intel Xeon).", "PBEsol+U search for the lowest filling of the orbitals (12 atoms, 18 k-points, spin-polarised, light settings): 37 s on 4 vCPUs (Intel Xeon).", "Together these used 2.0 vCPU-hours."]}}